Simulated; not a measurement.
{"formula": "Y2SiO5", "space_group": "C2/c", "property": "relaxed structure and ground state", "method": {"name": "RPBE", "program": "dft", "in_general": "The crystal is relaxed with density functional theory in a plane-wave PAW code, using RPBE, a GGA functional, with spin. DFT starts from a learned potential's guess (PET-MAD or PET-OMat) where that lies near the starting structure, and from the starting structure too where the guess goes far. A few collinear magnetic orders are tried wherever a moment survives, and the relaxation keeps the starting symmetry unless such an order lowers it. All this is at 0 K, for perfectly ordered crystals, without zero-point energy, spin–orbit coupling, a Hubbard U or long-range dispersion forces."}, "structure": {"cell": {"a": 14.589, "b": 6.886, "c": 10.66, "beta": 121.95}, "sites": [["Y", "8f", 0.0385, 0.2437, 0.4723], ["Y", "8f", 0.1435, 0.1136, 0.8398], ["Si", "8f", 0.1816, 0.4098, 0.3053], ["O", "8f", 0.0153, 0.0919, 0.8939], ["O", "8f", 0.0902, 0.4839, 0.1366], ["O", "8f", 0.1236, 0.2183, 0.3314], ["O", "8f", 0.2033, 0.1481, 0.6786], ["O", "8f", 0.2017, 0.4226, 0.9278]], "relaxed_in": "RPBE", "starting_structure": "a measured one from the Crystallography Open Database", "before_relaxation": {"space_group": "C2/c", "cell": {"a": 14.402, "b": 6.721, "c": 10.41, "beta": 122.2}, "sites": [["Y", "8f", 0.037, 0.243, 0.466], ["Y", "8f", 0.141, 0.122, 0.835], ["Si", "8f", 0.181, 0.407, 0.308], ["O", "8f", 0.015, 0.102, 0.897], ["O", "8f", 0.089, 0.498, 0.143], ["O", "8f", 0.118, 0.213, 0.318], ["O", "8f", 0.202, 0.157, 0.67], ["O", "8f", 0.203, 0.429, 0.94]]}}, "values": {"volume_Å3_per_atom": 14.2, "density_g_per_cm3": 4.18, "formation_energy_eV_per_atom": -3.203, "band_gap_eV": 4.95, "least_direct_gap_eV": 4.95, "magnetic_order": "none"}, "measured": ["Measured at an unlisted temperature: a = 14.402 Å, b = 6.721 Å, c = 10.410 Å and β = 122.20° (Kristallografiya 15, 926, 1970; COD 1542007). The relaxed volume is 6.6% larger. In the measured cell, the relaxed fractional coordinates put every atom within 0.13 Å of its measured place."], "notes_on_the_results": {"notes": ["Relaxed Y₂SiO₅: space group C2/c, 32 atoms in the primitive cell, 14.20 Å³ per atom, 4.18 g/cm³", "Neighbours: Y1 has 7 O (6 at 2.22 to 2.42 and 1 at 2.83 Å). Y2 has 6 O at 2.23 to 2.34 Å. Si has 4 O (1 at 1.64, 2 at 1.65 and 1 at 1.67 Å) [SiO₄ tetrahedron, angles 104 to 112°]. O1 has 4 Y at 2.22 to 2.42 Å. O2, O4 and O5 have 1 Si at 1.64 to 1.65 Å and 2 Y at 2.30 to 2.40 Å. O3 has 1 Si at 1.67 Å and 3 Y (1 at 2.30, 1 at 2.41 and 1 at 2.83 Å). The shortest Y–Si distance is 3.21 Å and Y–Y 3.48 Å.", "Formation energy: −3.203 eV per atom, from hcp Y (space group P6_3/mmc), Si (space group Fd-3m) and O₂ molecules.", "Magnetism: no moments survive from a start with parallel spins.", "Band gap (RPBE): 4.95 eV, direct, at Γ."]}, "run_times": {"this_calculation": ["The learned potential PET-MAD, first guess at the structure, which DFT may not use (32 atoms): 14 s on 4 vCPUs (Intel Xeon).", "RPBE single point (32 atoms, 30 k-points, spin-polarised): 61 s on 4 vCPUs (Intel Xeon).", "RPBE single point (32 atoms, 100 k-points): 12 s on 16 vCPUs (Intel Xeon).", "RPBE relaxation (32 atoms, 30 k-points, 10 steps): 29 s on 16 vCPUs (AMD EPYC).", "RPBE single point with band energies (32 atoms, 24 k-points, bands at 65 k-points): 13 s on 16 vCPUs (AMD EPYC).", "RPBE single point with band energies (32 atoms, 24 k-points, bands at 5 k-points): 21 s on 4 vCPUs (Intel Xeon).", "Together these used 21 vCPU-minutes."]}}